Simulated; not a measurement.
{"formula": "C14H6S4", "space_group": "C2/c", "property": "spin–orbit splittings at the band edges", "method": {"name": "r²SCAN with spin–orbit coupling", "program": "dft", "known_error": "In our tests on 11 semiconductors with no atom heavier than tellurium, r²SCAN's split-off energies were typically 5% under the measured ones (in Carrier and Wei, arXiv:cond-mat/0403409), while its gaps are usually too narrow, and its spin splittings have had only one test against measurement (Sakano et al., arXiv:1205.3005)."}, "notes": ["The bands, and so the gap, were made self-consistent with spin–orbit coupling, with no atom moved.", "The crystal has an inversion, which with time reversal keeps every level twofold, so no band's spins are split.", "Coordinates of k are in the reciprocal axes of the conventional cell.", "The remaining notes are on the crystal's structure and ground state.", "In a crystal of molecules, the gap in r²SCAN+rVV10 was typically 35 to 45% narrower than by G₀W₀ in our tests."], "values": {"r²SCAN_gap_without_the_coupling_eV": 2.3, "r²SCAN_gap_with_the_coupling_eV": 2.3, "valence_top_at": "zone-boundary point k = (0.5, 0.5, 0)", "conduction_bottom_at": "Γ", "valence_spin_splitting_meV": 0, "valence_spin_splitting_coefficient_α_eV_Å": 0, "conduction_spin_splitting_meV": 0, "conduction_spin_splitting_coefficient_α_eV_Å": 0}, "structure": {"cell": {"a": 18.337, "b": 4.309, "c": 14.78, "beta": 95.96}, "sites": [["C", "8f", 0.0273, 0.0728, 0.4155], ["C", "8f", 0.0394, 0.1939, 0.0632], ["C", "8f", 0.0658, 0.1188, 0.9785], ["C", "8f", 0.09, 0.3937, 0.1143], ["C", "8f", 0.1516, 0.4693, 0.0719], ["C", "8f", 0.1768, 0.2648, 0.7059], ["C", "8f", 0.2013, 0.3328, 0.6237], ["H", "8f", 0.0481, 0.1292, 0.3514], ["H", "8f", 0.2031, 0.1196, 0.7592], ["H", "8f", 0.2521, 0.2442, 0.6026], ["S", "8f", 0.094, 0.4372, 0.7199], ["S", "8f", 0.1506, 0.2921, 0.9662]], "relaxed_in": "r²SCAN+rVV10", "starting_structure": "a measured one from the Crystallography Open Database"}, "ground_state": {"method": "r²SCAN+rVV10", "program": "dft", "energy_above_hull_meV_per_atom": 196, "magnetic_order": "none"}, "notes_on_the_results": {"notes": ["Without the coupling, neither edge is a threefold level that lies clear of the other bands, so no split-off energy is given."]}, "run_times": {"this_property": ["r²SCAN single point, 2 runs (48 atoms): 7 s (20 k-points) and 14 s (80 k-points) on 16 vCPUs (AMD EPYC).", "r²SCAN single point with band energies, 2 runs (48 atoms, 20 k-points): 13 s (bands at 28 k-points) and 14 s (bands at 64 k-points) on 16 vCPUs (AMD EPYC).", "r²SCAN+SOC single point with band energies (48 atoms, 20 k-points, with a search for the band edges over many further k-points): 31 s on 16 vCPUs (AMD EPYC).", "Together these used 21 vCPU-minutes."]}}